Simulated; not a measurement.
{"formula": "RbCuPu2Se4", "space_group": "Cmcm", "property": "magnetic ground state among collinear orders", "method": {"name": "r²SCAN+rVV10", "program": "dft", "known_error": "On compounds of Ce, Yb and the actinides in our tests, it told rightly whether a magnet has a net moment or is an antiferromagnet in 29 of 41, and gave moments to 30 of 43 that have no magnetic order."}, "notes": ["The moments are spins alone, and a site's is that within a sphere whose radius is about 0.4 of its atom's shortest bond.", "A label such as Se1 counts that element's sites, in the structure's order.", "The values with spin–orbit coupling rest on a further run, with no atom moved and the spins started along c. All the others leave it out. A small change in an actinide's spin doesn't show that the coupling matters little.", "A partly filled 5f shell has several states in r²SCAN, and a calculation can end in one that is up to 0.1 eV per atom above the lowest, with another gap and another ranking of the magnetic orders.", "The moments on plutonium are the spins alone, without the orbital moment, which opposes the spin and is usually as large or larger. The real moments on plutonium, and their order, may be quite different, or they may vanish. With five 5f electrons plutonium's real moment is about 1 μB at most, and with six it is zero, so a larger spin here doesn't mean a larger real moment.", "The fillings of the 5f orbitals in these states weren't compared, so some of the difference between them may not be a coupling of the spins.", "r²SCAN puts the filled 5f levels of plutonium too high and the empty ones too low, so the real gap may be much wider than r²SCAN's."], "caution": "Some of these results are doubtful; see the notes after them.", "structure": {"cell": {"a": 4.168, "b": 14.552, "c": 14.318}, "sites": [["Rb", "4c", 0, 0.1088, 0.25], ["Cu", "4c", 0, 0.8389, 0.25], ["Pu", "8f", 0, 0.3671, 0.0604], ["Se", "4a", 0, 0, 0], ["Se", "4c", 0, 0.4303, 0.25], ["Se", "8f", 0, 0.2606, 0.613]], "relaxed_in": "r²SCAN+rVV10", "starting_structure": "a calculated one from the Alexandria database"}, "values": {"magnetic_order": "antiferromagnetic", "kind_of_order_is_decided_in_this_method": true, "net_moment_μB_per_formula_unit": 0.0, "site_moments_μB": {"Cu": [0.03, -0.03], "Pu": [4.8, -4.8], "Se1": [0.07, -0.07], "Se2": [0.04, -0.04], "Se3": [0.03, -0.03]}, "with_spin_orbit": {"sizes_of_spin_moments_μB": {"Pu": 4.63}}, "without_it_on_the_same_k_points": {"sizes_of_spin_moments_μB": {"Pu": 4.8}}, "list_of_orders": [{"order": "the ground state's order (spins opposed in none of the Pu–Pu pairs at 4.17 Å, none at 4.24 Å, all at 4.35 Å, none at 5.43 Å and none at 5.94 Å)", "energy_meV_per_magnetic_atom": -76}, {"order": "spins opposed in none of the Pu–Pu pairs at 4.17 Å, all at 4.24 Å, all at 4.35 Å, none at 5.43 Å and all at 5.94 Å", "energy_meV_per_magnetic_atom": -75}, {"order": "spins opposed in none of the Pu–Pu pairs at 4.17 Å, all at 4.24 Å, none at 4.35 Å, none at 5.43 Å and all at 5.94 Å", "energy_meV_per_magnetic_atom": -74}, {"order": "spins opposed in all of the Pu–Pu pairs at 4.17 Å, none at 4.24 Å, half at 4.35 Å, none at 5.43 Å and all at 5.94 Å", "energy_meV_per_magnetic_atom": -69}, {"order": "spins opposed in all of the Pu–Pu pairs at 4.17 Å, none at 4.24 Å, half at 4.35 Å, all at 5.43 Å and all at 5.94 Å", "energy_meV_per_magnetic_atom": -64}, {"order": "parallel spins", "energy_meV_per_magnetic_atom": 0}]}, "ground_state": {"method": "r²SCAN+rVV10", "program": "dft", "energy_above_hull_meV_per_atom": 0}, "notes_on_the_results": {"notes": ["By their coarse meshes of k-points, the list's energies can be several meV off.", "Spins are parallel out to 4.24 Å, and opposed in all of the Pu–Pu pairs at 4.35 Å and in none at 5.43 Å. The spins form (010) layers 3.4 to 3.9 Å apart, two up and two down. The pairs that Se bridges at over 140° are Pu–Se–Pu at 5.43 Å (143°) and 5.94 Å (180°), all parallel.", "This is the lowest state found from 13 collinear starts. The list's distances and energies, per Pu, are from rougher runs with fewer k-points, on the structure to which parallel spins first relaxed. With the full k-points, and relaxed only where that promised a gain, this state lies 69 meV per Pu below parallel spins. Relaxing this order promised next to no gain, so its structure is the one to which the parallel start relaxed. The list leaves out further states, from −69 up. In the list, the state at 0 is a metal.", "The ground state's band edges weren't searched for again with spin–orbit coupling, so its gap with that may be too wide."]}}